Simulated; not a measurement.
{"formula": "Na4Y3PuSe8", "space_group": "R-3m", "property": "altermagnetism and spin splitting", "method": {"name": "r²SCAN+rVV10", "program": "dft", "known_error": "Its classing of a given order agreed with a second analysis for all 137 antiferromagnets in our tests, so it is as sure as the calculated order and structure."}, "notes": ["The values leave out spin–orbit coupling.", "The remaining notes are on the crystal's structure and ground state.", "A partly filled 5f shell has several states in r²SCAN, and a calculation can end in one that is up to 0.1 eV per atom above the lowest, with another gap and another ranking of the magnetic orders.", "The moments on plutonium are the spins alone, without the orbital moment, which opposes the spin and is usually as large or larger. The real moments on plutonium, and their order, may be quite different, or they may vanish. With five 5f electrons plutonium's real moment is about 1 μB at most, and with six it is zero, so a larger spin here doesn't mean a larger real moment.", "r²SCAN puts the filled 5f levels of plutonium too high and the empty ones too low, so the real gap may be much wider than r²SCAN's.", "With spin–orbit coupling a gap in r²SCAN+rVV10 is usually too narrow, so it needn't be nearer the real one than the gap without.", "r²SCAN+rVV10 can choose the wrong magnetic order, or give one to a crystal that really has none."], "caution": "The crystal's structure or ground state is in some doubt; see the notes after the results.", "structure": {"cell": {"a": 8.285, "c": 20.56}, "sites": [["Na", "3a", 0, 0, 0], ["Na", "9e", 0.5, 0, 0], ["Y", "9d", 0.5, 0, 0.5], ["Pu", "3b", 0, 0, 0.5], ["Se", "6c", 0, 0, 0.2444], ["Se", "18h", 0.1642, 0.8358, 0.0885]], "relaxed_in": "r²SCAN+rVV10", "starting_structure": "a calculated one from the Alexandria database"}, "values": {"is_altermagnet": false, "largest_spin_moment_within_a_sphere_μB": 4.8}, "ground_state": {"method": "r²SCAN+rVV10", "program": "dft", "energy_above_hull_meV_per_atom": 1, "magnetic_order": "antiferromagnetic"}, "notes_on_the_results": {"notes": ["In the calculated order, spins are opposed in 2/3 of the Pu–Pu pairs at 8.28 Å and in 1/3 at 8.36 Å. The real crystal's pattern can be another.", "It isn't an altermagnet, since a translation takes one spin's atoms to the other's, which makes the two spins' bands the same at every k-point. None of the orders that were searched is one.", "The remaining notes are on the crystal's structure and ground state.", "The ground state's band edges weren't searched for again with spin–orbit coupling, so its gap with that may be too wide."]}}